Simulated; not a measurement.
{"film": "amorphous In–Ga–Zn oxide (In:Ga:Zn = 1:3:6)", "defect": "an oxygen vacancy", "series": "Oxygen vacancies in amorphous In–Ga–Zn oxide (In:Ga:Zn = 1:3:6), from site to site", "method": "Plane-wave PAW DFT in our DFT code, at the one k-point (¼, ¼, ¼) and at the film's own fixed lattice. r²SCAN found the structures, with the middle of a smooth cutoff at 330 eV in the searches and then at 540 eV. HSE06, DD-PBE0 and HISS are single points at those structures, at 510 eV. DD-PBE0 has 1/ε∞ = 0.288 of exact exchange, by the film's calculated ε∞, and HISS is a double range-separated hybrid. An even number of electrons was relaxed without spin, and then tested for a lower magnetic state in r²SCAN, but in the hybrids only at saddles with a narrow gap. \"HSE06, relaxed\" is no single point, but has each structure converged again in HSE06. At each charge DFT relaxed starting structures about the site, and for a full shell that stayed there a learned potential proposed more. The lowest form at the site was taken, which needn't be the lowest in the cell. Where hops were searched, it then settled, step by step, into any lower minimum that it reaches with its electrons kept, either over less than 0.2 eV or, if that minimum is no hop away, by a way no higher than its lowest hop. Values are for the settled form unless they say otherwise. A vacancy lies at that O site of the perfect film which is left over when all O are matched to those by the least movement, so it can move while trapped electrons stay on some of the same metals. An ionised one often settles at another site, and its main level then includes that move. Annealing, which wasn't done, would let an ionised one find lower sites and the glass close up further about it, and so raise its levels. A formation energy has the Fermi level at the conduction edge, counts O from ½O₂ and H from ½H₂ at rest, and has Kumagai and Oba's correction for a charge's images. A level (q/q′) is the Fermi level at which those charges tie. Levels are counted from the same method's conduction edge in the perfect cell, with its atoms at rest, so a negative one is in the gap and a positive one in the band. That edge is at Γ, from a 2×2×2 mesh. Electrons that spread over more than a quarter of the atoms are the band's, and give no value. Atoms' shares and charges, lengths and harmonic wavenumbers are r²SCAN's. A free energy adds the ideal gas and three modes for each atom that comes or goes, and no other change in the film's vibrations or edges. To see whether the glass itself had relaxed, each full shell's form was undone, with any missing O put back in the best of up to 25 holes. A form one hop away wasn't, and may include such a gain. It's the end of one of the lowest few hops, and others may end lower. In, Ga and Zn count as bonded to O within 2.65, 2.35 and 2.5 Å, and to H within 2.45, 2.2 and 2.25. A bond to O is broken or made if it passes that by 0.15 Å on both sides. Coordinates are in Å from the O, the vacant site, the H or the middle of two H.", "film's_making": "The film is modelled by 8 cubic, periodic and stoichiometric cells of 154 atoms, with no surface and no hydrogen of their own. A learned potential cooled each from a melt, at 10 K/ps from 1,900 to 700 K, at no pressure. r²SCAN relaxed the cells to zero pressure, though a cube keeps a shear stress of about 1 GPa, and aged them: it put a vacancy (neutral, and +2) or a proton at each O, or a hydride beside each metal atom, relaxed, undid that and relaxed again, and kept any form that was over 0.04 eV lower with no O–O or metal–metal bond. A wider search can still find lower ones. A sputtered or ALD film isn't made so, and its structure may differ.", "known_errors": "At 34 sites r²SCAN's search was repeated with twice the effort and another seed. Of their 60 forms, 49 kept their energy within 0.05 eV. Seven came out lower, by up to 0.4 eV (about 30% of r²SCAN's gap), and four higher, by up to 0.75. Forms in five compositions were relaxed again in cells eight times as large, in r²SCAN at the lower cutoff and with no new search. Some bare vacancies then gave their electrons to the band, and fell by 0.4 to 1.5 eV (30% of r²SCAN's gap or more), so the small cell can hold forms that a film wouldn't. They were all three neutral ones whose filled level lay within 0.3 eV of the conduction edge, three of 13 from there to 0.7, and seven of nine at +1 within 0.6, but none of 13 deeper forms. With electrons kept at the defect, 39 levels moved by 0.05 eV (root mean square; 4% of that gap), and 81 formation energies by 0.06, but 20 others, in which more than five atoms move over 0.5 Å, by 0.18 (15%). At the same structures, 16 r²SCAN levels differed in VASP by 0.04 eV, and 40 formation energies by 0.07 (root mean squares; 3 and 5% of the gap). From each method's conduction edge, 29 levels lay on average 0.57 eV higher in r²SCAN than in the RPA with G₀W₀'s edge, and 0.40 higher in HSE06 (19 and 14% of G₀W₀'s gap). DD-PBE0's and HISS's differed from the RPA's by 2 and 5% of it (root mean squares), though their gaps are 17% wider. Where the ionised vacancy barely stays at its site, how far it settles depends on the search. ", "lab_check": "We found no measured thermodynamic level or formation energy of this defect in an amorphous film, so those and their trends with composition are unchecked. In crystalline ZnO, each method makes the vacancy deep, with no stable +1 charge, as is observed. Its filled level's depth there was 32% (1.0 eV) less than its absorption peak's energy in HSE06, which misses our bar of 0.8 eV, and 9 to 11% less in DD-PBE0 and HISS. With no bar set, 53 neutral vacancies' filled levels in amorphous InGaZnO₄ were compared with the mean optical depths of states in two sorts of transistor, which were put down to vacancies only by comparison with DFT. On average HSE06's were 17 and 31% too shallow, DD-PBE0's 36 and 13% too deep, and HISS's within 15%. HSE06's gap of amorphous InGaZnO₄ is 21% under measured ones, and DD-PBE0's and HISS's are 8 to 9% over.", "cell": {"atoms": "In7 Ga21 Zn42 O84", "side_Å": 12.59, "film's_density_g/cm³": 5.44}, "site": "cell 7, site 102 (GaZn3), an O that was chosen at random, apart from its cell's others", "that_O_in_the_perfect_film": {"its_metals_(and_how_many_O_each_has)": "Zn at 1.90 Å (3 O), Ga at 1.92 Å (4 O), Zn at 2.03 Å (4 O), Zn at 2.12 Å (4 O)", "Bader_charge_e": -1.29, "electron's_potential_energy_over_the_mean_at_O_eV": -0.68, "atoms_within_3.5_Å_xyz": "O 0.00 0.00 0.00; Zn -1.15 1.12 1.02; Ga 0.00 -1.79 0.70; Zn -0.29 0.22 -2.00; Zn 1.84 0.80 0.68; O 1.13 -2.54 -0.51; O 0.74 -1.60 2.37; O 2.04 2.03 -0.74; O -1.69 -2.48 0.35; O -0.77 2.91 0.60; O -1.44 -1.35 -2.43; O 3.23 -0.63 0.60; O -2.41 0.85 2.33"}, "cell's_gap_eV": {"r²SCAN": 1.67, "HSE06": 2.87, "DD-PBE0": 3.94, "HISS": 3.77, "HSE06, relaxed": 2.91}, "calculated_static_permittivity_in_the_correction": 11.7, "charges": [{"charge": "+2", "starting_structures": "28, of which 3 went to another place or bonding", "film's_change": {"furthest_move": "O by 1.72 Å", "move_over_0.5_Å": "3 O, 1 In, 2 Zn and 1 Ga", "bonds_broken": "1 In–O and 4 Zn–O", "bonds_made": "1 In–O, 1 Ga–O and 4 Zn–O"}, "atoms_within_3.5_Å_xyz": "O 0.31 -0.64 1.45; Zn -1.03 0.65 1.13; O -0.70 1.59 -0.50; Zn 1.86 0.47 0.91; Zn -0.50 0.47 -2.13; Ga 0.00 -2.34 0.88; O 2.17 1.71 -0.49; O 1.22 -2.71 -0.39; O -1.41 -1.28 -2.42; O -1.73 -2.60 0.29; Zn 0.91 3.04 -0.22; O -2.39 1.43 2.06", "formation_energy_eV": {"r²SCAN": 3.7, "HSE06": 4.06, "DD-PBE0": 5.0, "HISS": 4.99, "HSE06, relaxed": 4.1}, "of_which_the_images'_correction_in_r²SCAN_eV": 0.4, "a_lower_form_one_hop_away": {"hop": "the vacancy moves", "barrier_in_r²SCAN_eV": 0.37, "formation_energy_eV": {"r²SCAN": 2.75, "HSE06": 3.13, "DD-PBE0": 4.11, "HISS": 4.27, "HSE06, relaxed": 3.16}}}, {"charge": "+1", "starting_structures": "3, of which 2 gave electrons to the conduction band", "trapped_electrons": {"of_the_highest_filled_level": "Zn with 2 O has 32% (and gains 0.42 e), Zn with 4 O has 13% (and gains 0.14 e)", "closest_of_those_metals": "Zn–Zn at 2.90 Å, against 3.26 in the perfect film"}, "film's_change": {"furthest_move": "O by 0.86 Å", "move_over_0.5_Å": "1 O, 1 Ga and 1 Zn", "bonds_made": "1 Ga–O and 2 Zn–O"}, "trapped_electrons'_Kohn–Sham_level_eV": {"r²SCAN": -0.84, "HSE06": -1.44, "DD-PBE0": -2.39, "HISS": -1.96, "HSE06, relaxed": -1.43}, "formation_energy_eV": {"r²SCAN": 4.59, "HSE06": 4.73, "DD-PBE0": 5.25, "HISS": 5.51, "HSE06, relaxed": 4.75}, "of_which_the_images'_correction_in_r²SCAN_eV": 0.12}, {"charge": "0", "starting_structures": "33, of which 9 gave electrons to the conduction band", "trapped_electrons": {"of_the_highest_filled_level": "Zn with 2 O has 19% (and gains 0.57 e), Ga with 3 O has 14% (and gains 0.52 e), Zn with 4 O has 5% (and gains 0.11 e)", "closest_of_those_metals": "Zn–Ga at 2.45 Å, against 3.14 in the perfect film"}, "film's_change": {"furthest_move": "O by 0.74 Å", "move_over_0.5_Å": "1 O and 1 Zn", "bonds_made": "2 Zn–O"}, "atoms_within_3.5_Å_xyz": "Zn -0.99 0.83 0.80; Ga -0.14 -1.47 0.71; Zn -0.21 0.35 -1.94; O 1.48 1.58 -0.90; O 1.06 -2.32 -0.42; Zn 2.34 1.03 0.70; O -0.81 2.72 0.58; O 0.70 -1.58 2.39; O -1.39 -1.28 -2.38; O -1.69 -2.50 0.36; O -2.28 0.89 2.21; Zn 2.86 -1.75 -0.88; O 3.35 -0.66 0.64; Ga -2.58 -2.04 -1.17; Zn 0.99 3.34 -0.29", "trapped_electrons'_Kohn–Sham_level_eV": {"r²SCAN": -1.16, "HSE06": -1.9, "DD-PBE0": -2.86, "HISS": -2.47, "HSE06, relaxed": -1.9}, "formation_energy_eV": {"r²SCAN": 3.87, "HSE06": 3.76, "DD-PBE0": 3.86, "HISS": 4.25, "HSE06, relaxed": 3.75}, "a_lower_form_one_hop_away": {"hop": "the vacancy moves", "barrier_in_r²SCAN_eV": 0.92, "formation_energy_eV": {"r²SCAN": 3.06, "HSE06": 2.91, "DD-PBE0": 3.0, "HISS": 3.35, "HSE06, relaxed": 2.9}}}], "level_(+2/0)_from_the_conduction_edge_eV": {"r²SCAN": 0.08, "HSE06": -0.15, "DD-PBE0": -0.57, "HISS": -0.37, "HSE06, relaxed": -0.17}, "that_level_with_the_lower_forms_one_hop_away_eV": {"r²SCAN": 0.15, "HSE06": -0.11, "DD-PBE0": -0.55, "HISS": -0.46, "HSE06, relaxed": -0.13}, "stable_charge_at_the_conduction_edge,_before_any_hop": {"r²SCAN": "+2", "HSE06": "0", "DD-PBE0": "0", "HISS": "0", "HSE06, relaxed": "0"}, "those_methods_agree_on_it": false, "levels_with_every_charge_at_the_chosen_site_eV": {"(+2/+1)": {"r²SCAN": 0.88, "HSE06": 0.67, "DD-PBE0": 0.25, "HISS": 0.52, "HSE06, relaxed": 0.65}, "(+1/0)": {"r²SCAN": -0.72, "HSE06": -0.96, "DD-PBE0": -1.39, "HISS": -1.26, "HSE06, relaxed": -1.0}}, "correlation_energy_U_there,_the_second_electron's_level_less_the_first's_eV": {"r²SCAN": -1.61, "HSE06": -1.63, "DD-PBE0": -1.64, "HISS": -1.78, "HSE06, relaxed": -1.64}, "notes": ["At charge +2, it settled further once its search was pooled with another in this cell."], "note_on_the_runs": "A run of rough relaxations has up to four, with the time of all and the steps of the longest.", "run_times": ["rough r²SCAN relaxations of a search, in our DFT code, 28 runs (153 to 154 atoms): 41 to 603 s each on 8 vCPUs (AMD EPYC).", "relaxations with a learned potential, and not DFT, 2 runs (153 atoms): 2 to 5 s each on one shared H100.", "rough r²SCAN relaxations of a search, in our DFT code, 7 runs (154 atoms): 431 to 2,069 s each on 4 vCPUs (AMD EPYC, AMD EPYC 9755, Intel Xeon).", "r²SCAN relaxation and single point, in our DFT code, 3 runs (153 atoms): 179 to 415 s each on 8 vCPUs (AMD EPYC).", "single points in HSE06, DD-PBE0, HISS, with the search for lower states, in our DFT code (153 atoms): 41 s on one H100.", "HSE06 relaxation and single point, in our DFT code (153 atoms): 23 s on one H100.", "single points in HSE06, DD-PBE0, HISS, with the search for lower states, in our DFT code, 3 runs (153 to 154 atoms): 39 to 77 s each on one H200.", "HSE06 relaxation and single point, in our DFT code, 3 runs (153 to 154 atoms): 24 to 46 s each on one H200.", "the molecule O₂ in each method, in our DFT code (2 atoms): 270 s on 8 vCPUs (AMD EPYC).", "r²SCAN force constants by finite differences, in our DFT code (154 atoms): 265 s on 8 vCPUs (AMD EPYC).", "r²SCAN relaxation and single point, in our DFT code (154 atoms): 21 s on one H200.", "single points in r²SCAN, HSE06, DD-PBE0, HISS, with the search for lower states, in our DFT code (154 atoms): 91 s on one H200.", "single points in HSE06, with the search for lower states, in our DFT code (154 atoms): 38 s on one H200."]}